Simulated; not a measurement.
{"formula": "Sc3Co2NiSn3", "space_group": "P-62m", "property": "magnetic ground state among collinear orders", "method": {"name": "r²SCAN", "program": "dft", "known_error": "On metals of V to Ni other than oxides and halides in our tests, it told rightly whether a magnet has a net moment or is an antiferromagnet in 82 of 96, made strong magnets' net moments 14% too large on average, and gave moments to 13 of 22 that have no magnetic order. Its competing phases and elements may have used any of our builds. Put on one zero, their energies agreed within 0.13 meV per atom in nine of ten, but about one magnetic run in fifty ended in another state."}, "notes": ["The moments are spins alone, and a site's is that within a sphere whose radius is about 0.4 of its atom's shortest bond.", "The values with spin–orbit coupling rest on a further run, with no atom moved and the spins started along c. All the others leave it out.", "r²SCAN puts the magnetic metals Cr, Fe and Co too low in energy beside many of their compounds, so one that has been made can seem unstable, most of all where that element is among its competing phases.", "Plain r²SCAN's moments in the antiferromagnetic metals that we tested were about right where the measured ones are large, but 1 to 2 μB too high where those are about 2 μB or less. Plain r²SCAN also gives moments, small or large, to many metals that have no magnetic order."], "caution": "Some of these results are doubtful; see the notes after them.", "structure": {"cell": {"a": 7.298, "c": 3.414}, "sites": [["Sc", "3f", 0.3949, 0, 0], ["Co", "2d", "1/3", "2/3", 0.5], ["Ni", "1a", 0, 0, 0], ["Sn", "3g", 0.727, 0, 0.5]], "relaxed_in": "r²SCAN", "starting_structure": "a calculated one from the Open Quantum Materials Database"}, "values": {"magnetic_order": "antiferromagnetic", "kind_of_order_is_decided_in_this_method": true, "net_moment_μB_per_formula_unit": 0.0, "site_moments_μB": {"Co": [1.17, -1.17]}, "with_spin_orbit": {"sizes_of_spin_moments_μB": {"Co": 1.17}}, "without_it_on_the_same_k_points": {"sizes_of_spin_moments_μB": {"Co": 1.17}}, "list_of_orders": [{"order": "the ground state's order (spins opposed in none of the Co–Co pairs at 3.43 Å and all at 4.20 Å)", "energy_meV_per_magnetic_atom": -21}, {"order": "spins opposed in none of the Co–Co pairs at 3.43 Å and 2/3 at 4.20 Å", "energy_meV_per_magnetic_atom": -20}, {"order": "spins opposed in none of the Co–Co pairs at 3.43 Å and 1/3 at 4.20 Å", "energy_meV_per_magnetic_atom": -11.4}, {"order": "parallel spins", "energy_meV_per_magnetic_atom": 0}, {"order": "spins opposed in all of the Co–Co pairs at 3.43 Å and all at 4.20 Å", "energy_meV_per_magnetic_atom": 64}]}, "ground_state": {"method": "r²SCAN", "program": "dft", "energy_above_hull_meV_per_atom": 20}, "notes_on_the_results": {"notes": ["By their coarse meshes of k-points, the list's energies can be several meV off.", "Spins are parallel out to 3.41 Å, and opposed in all of the Co–Co pairs at 4.21 Å and in all at 5.42 Å. The spins form alternating (100) layers, 2.1 to 4.2 Å apart.", "This is the lowest state found from 11 collinear starts. The list's distances and energies, per Co, are from rougher runs with fewer k-points, on the structure relaxed from parallel spins. With the two compared states relaxed and with the full k-points, this state lies 27 meV per Co below parallel spins. The list leaves out further states, from +53 up."]}}